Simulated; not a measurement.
{"formula": "Na2Tl2IrO6", "space_group": "C2/m", "property": "Mössbauer parameters", "of": {"nucleus": "193Ir"}, "method": {"name": "r²SCAN", "program": "dft", "known_error": "These runs use the DFT code's usual PAW data, as the ground state did."}, "notes": ["The hyperfine field rests on the calculated magnetic order, leaves out its orbital and dipolar parts, which can be as large, and isn't given as a value. It has hardly been tested at this nucleus, and may be several times off.", "Spin–orbit coupling is left out, which can move the gradients at and beside Tl and Ir. In our tests it moved some heavy elements' by next to nothing, and Bi's in Bi₂Se₃ by over half.", "The gradients are those of the magnetic state, whose order, uneven filling of the orbitals or slight distortion can give a site a gradient or an asymmetry that the structure's symmetry forbids.", "The gradient at Ir depends on how its open d shell is filled, which spin–orbit coupling, left out here, can change. In our tests on four salts of Fe with nearly degenerate d orbitals, the splittings were mostly 1.6 to 3 times too large.", "The remaining notes are on the crystal's structure and ground state.", "Without a U, r²SCAN can turn an insulating oxide or halide with moments into a metal.", "The magnetic orders were compared without spin–orbit coupling, which is strong on Ir, and can change which is lowest.", "r²SCAN can give a metal moments that are too large, or that the real one lacks, and can choose the wrong order."], "caution": "The crystal's structure or ground state is in some doubt; see the notes after the results.", "values": {"sites": {"Ir": {"isomer_shift_mm_per_s": -0.3, "quadrupole_splitting_mm_per_s": 2.19, "Vzz_1e21_V_per_m2": 13.9, "asymmetry": 0.37, "Vzz_axis": "at 70° to its shortest bond (to O)", "contact_hyperfine_field_T": null}}}, "structure": {"cell": {"a": 5.891, "b": 9.843, "c": 5.689, "beta": 108.83}, "sites": [["Na", "4g", 0, 0.1608, 0], ["Tl", "4h", 0, 0.3373, 0.5], ["Ir", "2c", 0, 0, 0.5], ["O", "4i", 0.2174, 0, 0.2988], ["O", "8j", 0.2029, 0.1468, 0.702]], "relaxed_in": "r²SCAN", "starting_structure": "a calculated one from the Alexandria database"}, "ground_state": {"method": "r²SCAN", "program": "dft", "energy_above_hull_meV_per_atom": 37, "magnetic_order": "ferromagnetic", "kind_of_order_is_decided_in_this_method": false}, "notes_on_the_results": {"notes": ["The parameters are for atoms at rest. Velocities are for the γ ray of 73 keV. The splitting has the sign of eQVzz, for the ground level's tabulated quadrupole moment Q of +751 mb (Stone, IAEA, INDC(NDS)-0833, 2021).", "At Ir the calculation gives a contact hyperfine field of −28.4 T, counted as positive along the crystal's net spin moment.", "By Löwdin's projections in the DFT code, Ir's d orbitals hold 6.88 electrons, and dxy + dx²−y² − (dxz + dyz)/2 − dz² is +0.05, with z along the axis of Vzz. These counts move charge from anions to cations, so they compare only between sites with like neighbours, and to about 0.03 electron. A positive imbalance makes Vzz more positive, but uneven p orbitals, which aren't counted, often outweigh it.", "The isomer shift is against Ir metal, from the density at the nucleus by a straight line that is fitted to the measured shifts of 7 sites. So few sites make the known error itself unsure, and five of them are complex ions, which we calculated in salts of our own choice.", "The remaining notes are on the crystal's structure and ground state.", "The magnetic order is undecided, since the lowest states are too close to rank with confidence."]}, "run_times": {"this_property": ["r²SCAN single point with electric field gradients (11 atoms, 11×11×11 k-mesh, spin-polarised): 65 s on 16 vCPUs (Intel Xeon).", "r²SCAN single point with electric field gradients on a coarser k-mesh as a check (11 atoms, 576 k-points, spin-polarised): 1.7 min on 4 vCPUs (Intel Xeon).", "r²SCAN single point (11 atoms, 600 k-points, spin-polarised): 57 s on 16 vCPUs (Intel Xeon).", "Together these used 39 vCPU-minutes."]}}